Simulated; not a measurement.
{"formula": "FeTi2O5", "space_group": "C2/c", "property": "refractive index and optical absorption", "method": {"name": "r²SCAN+U by independent particles, moved to HSE06's gap, without excitons, local fields, phonons or spin–orbit coupling", "program": "dft", "known_error": "We have no test on magnets, and in our tests on 54 other crystals with direct gaps over 1.2 eV, it missed the refractive index measured below the gap by 3% on average."}, "notes": ["In a magnet one shift for all transitions is crude, and those within an ion's own shell, which colour many such crystals, are missing.", "The onsets share the error of HSE06's gap. In our tests on 44 magnetic insulators of 3d metals, HSE06 missed the measured gap, mostly an edge of absorption, by 0.7 eV on average, and was usually too wide.", "The remaining notes are on the crystal's structure and ground state.", "In our tests on oxides, the gap in r²SCAN with a U missed measured ones by 0.5 eV on average, and was about as often too wide as too narrow.", "r²SCAN+U can choose the wrong magnetic order, or give one to a crystal that really has none."], "structure": {"cell": {"a": 10.064, "b": 5.201, "c": 7.047, "beta": 110.59}, "sites": [["Fe", "4a", 0, 0, 0], ["Ti", "8f", 0.1336, 0.4832, 0.2186], ["O", "4e", 0, 0.2128, 0.25], ["O", "8f", 0.0858, 0.362, 0.9426], ["O", "8f", 0.1972, 0.1808, 0.6664]], "relaxed_in": "r²SCAN+U (U = 2.5 eV on Fe and 1.4 eV on Ti)", "starting_structure": "a calculated one from the Open Quantum Materials Database"}, "values": {"refractive_index_at_long_wavelengths": 2.39, "electronic_permittivity": 5.7, "refractive_index_at_589_nm": 2.82, "refractive_index_at_589_nm_by_polarisation": {"at 41° from a": 2.64, "at 20° from c": 2.77, "along b": 3.03}, "birefringence_at_long_wavelengths": 0.061, "birefringence_at_589_nm": 0.385, "abbe_number": null, "onset_of_direct_absorption_at_1_per_μm_eV": 2.04, "onset_above_band_gap_eV": 0.09, "onset_of_direct_absorption_at_10_per_μm_eV": 2.35, "direct_absorption_at_589_nm_per_μm": 4.4, "efficiency_of_an_ideal_solar_cell_0.5_μm_thick_by_direct_absorption_percent": 20.4}, "ground_state": {"method": "r²SCAN+U", "program": "dft", "energy_above_hull_meV_per_atom": 18, "magnetic_order": "antiferromagnetic"}, "notes_on_the_results": {"notes": ["Every transition is moved up by 0.50 eV, which makes the least direct gap 2.04 eV, as in HSE06. The band gap in HSE06 is 1.95 eV, and without phonons nothing is absorbed between the two.", "The transition across r²SCAN+U's least direct gap is weak: its Kane energy 2|p|²/m is 0.11 eV, as a mean over polarisations. That is summed over the 2 transitions within about 0.03 eV of the lowest. The first transition at that point whose mean Kane energy is 1 eV or more lies 3.04 eV higher.", "Some polarisation reaches 1 per μm at 2.04 eV, and at 2.14 eV all of them do, a spread of 0.10 eV. The first polarisation lies along b and the last nearly perpendicular to the bc plane, 90° apart.", "Up to 9 eV, the mean ε₂, smoothed by 0.1 eV, has peaks of 2.0 at 2.3 eV, 6.1 at 5.5 eV, 5.9 at 6.6 eV and 6.5 at 8.1 eV.", "Light of 589 nm lies above the direct gap, so the index there is the real part of a complex one, which we haven't tested and which can change fast with the wavelength. The mean index doesn't rise from 656 nm to 486, where it is 2.61 and 2.41, so it has no Abbe number.", "Sunlight (AM1.5G) offers 15.8 mA/cm² above the band gap of 1.95 eV, of which a film 500 nm thick on a mirror, with no reflection at its front, absorbs 13.5 by direct transitions. With only the radiative loss of a perfect absorber with that gap, a film's efficiency would be 20.4%.", "The remaining notes are on the crystal's structure and ground state.", "Another structure of this formula, one from the Materials Project in space group Cmcm, lies 16 meV per atom below the crystal."]}, "run_times": {"this_property": ["HSE06 single point with band energies, 2 runs (32 atoms, 24 k-points, bands at 6 k-points, spin-polarised): 70 to 90 s each on 16 vCPUs (AMD EPYC).", "PBEsol+U single point, 2 runs (32 atoms, 9 k-points, spin-polarised): 10 to 14 s each on 4 vCPUs (AMD EPYC).", "PBEsol+U search for the lowest filling of the orbitals (32 atoms, 9 k-points, spin-polarised, light settings): 83 s on 4 vCPUs (AMD EPYC).", "r²SCAN+U single point with independent-particle optics (32 atoms, 120 k-points, 60-point k-mesh for the optics, 282 bands, k·p interpolation between the k-points, spin-polarised): 2.2 min on 16 vCPUs (AMD EPYC).", "r²SCAN+U single point with independent-particle optics (32 atoms, 120 k-points, 1 k-point for the optics, 103 empty bands, spin-polarised): 2.6 min on 16 vCPUs (AMD EPYC).", "Together these used 2.1 vCPU-hours."]}}